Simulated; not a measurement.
{"formula": "C7HClKNO4", "space_group": "P2_1/c", "property": "band gap", "method": {"name": "HSE06, without phonons or spin–orbit coupling, but for the values that name the coupling", "program": "dft", "known_error": "In our tests on 150 semiconductors to which it gave 1 to 4 eV, HSE06 missed the measured gap by 0.3 eV on average, and was up to about 1 eV too narrow in ionic ones."}, "caution": "The crystal's structure or ground state is in some doubt; see the notes after the results.", "values": {"band_gap_eV": 2.47, "gap_type": "direct", "valence_top_at": "Γ", "conduction_bottom_at": "Γ", "least_direct_gap_eV": 2.47, "band_gap_with_spin_orbit_eV": 2.47}, "structure": {"cell": {"a": 6.958, "b": 16.977, "c": 6.784, "beta": 101.19}, "sites": [["K", "4e", 0.1503, 0.0617, 0.2805], ["C", "4e", 0.1781, 0.7011, 0.5121], ["C", "4e", 0.2107, 0.6555, 0.0253], ["C", "4e", 0.2729, 0.6202, 0.5721], ["C", "4e", 0.2907, 0.7306, 0.0726], ["C", "4e", 0.4251, 0.1856, 0.7617], ["C", "4e", 0.4693, 0.6184, 0.687], ["C", "4e", 0.4869, 0.7346, 0.1846], ["O", "4e", 0.0077, 0.6995, 0.4144], ["O", "4e", 0.1756, 0.561, 0.5207], ["O", "4e", 0.2458, 0.1826, 0.6588], ["O", "4e", 0.41, 0.1768, 0.2572], ["N", "4e", 0.1468, 0.5931, 0.9858], ["H", "4e", 0.177, 0.2346, 0.6418], ["Cl", "4e", 0.4286, 0.0285, 0.7379]], "relaxed_in": "r²SCAN+rVV10", "starting_structure": "a measured one from the Crystallography Open Database"}, "ground_state": {"method": "r²SCAN+rVV10", "program": "dft", "energy_above_hull_meV_per_atom": 339, "band_gap_eV": 1.69, "magnetic_order": "none"}, "notes_on_the_results": {"notes": ["Spin–orbit coupling doesn't change the gap in r²SCAN on this structure, and so is taken not to change HSE06's.", "The remaining notes are on the crystal's structure and ground state.", "Its volume ends 6% smaller than in the measured structure from which it began."]}, "run_times": {"this_property": ["HSE06 single point with band energies (60 atoms, 12 k-points, bands at 6 k-points): 40 s on 32 vCPUs (AMD EPYC).", "r²SCAN single point, 2 runs (60 atoms): 15 s (16 k-points) and 25 s (60 k-points) on 16 vCPUs (AMD EPYC).", "r²SCAN single point with band energies, 2 runs (60 atoms, 16 k-points): 13 s (bands at 5 k-points) and 25 s (bands at 28 k-points) on 16 vCPUs (AMD EPYC).", "r²SCAN+SOC single point with band energies (60 atoms, 16 k-points, with a search for the band edges over many further k-points): 39 s on 16 vCPUs (AMD EPYC).", "Together these used 53 vCPU-minutes.", "Of these, the runs added for a study of the band edges with spin–orbit coupling (methods run: r²SCAN, r²SCAN+SOC) used 31 vCPU-minutes.", "A calculation may also rest on runs that weren't added for it."]}}